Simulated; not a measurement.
{"formula": "AuGaTe4", "space_group": "C2/m", "property": "electric field gradients and quadrupole couplings", "method": {"name": "r²SCAN+rVV10", "program": "dft", "known_error": "These runs use's own PAW data, which differ from the ground state's."}, "notes": ["The gradients are for atoms at rest. Vzz is the tensor's principal value of largest size. A coupling is the size of eQVzz/h, for the isotope's tabulated quadrupole moment Q (Stone, IAEA, INDC(NDS)-0833, 2021). A site's number counts its element's sites in the structure's order.", "Spin–orbit coupling is left out, which can move the gradients at and beside Au and Te. In our tests it moved some heavy elements' by next to nothing, and Bi's in Bi₂Se₃ by over half."], "caution": "Some of these results are doubtful; see the notes after them.", "structure": {"cell": {"a": 12.913, "b": 4.109, "c": 7.147, "beta": 122.32}, "sites": [["Au", "2a", 0, 0, 0], ["Ga", "2d", 0, 0.5, 0.5], ["Te", "4i", 0.1306, 0, 0.443], ["Te", "4i", 0.3457, 0, 0.0312]], "relaxed_in": "r²SCAN+rVV10", "starting_structure": "a calculated one from the Alexandria database"}, "values": {"sites": {"Au": {"Vzz_1e21_V_per_m2": -19.3, "asymmetry": 0.19, "Vzz_axis": "towards a neighbouring Te", "isotope": "197Au", "quadrupole_coupling_size_MHz": 255, "highest_NQR_line_MHz": 128}, "Ga": {"Vzz_1e21_V_per_m2": 2.14, "asymmetry": 0.04, "isotope": "69Ga", "quadrupole_coupling_size_MHz": 8.83, "highest_NQR_line_MHz": 4.42}, "Te1": {"Vzz_1e21_V_per_m2": 10.5, "asymmetry": 0.54}, "Te2": {"Vzz_1e21_V_per_m2": -40.0, "asymmetry": 0.17}}}, "ground_state": {"method": "r²SCAN+rVV10", "program": "dft", "energy_above_hull_meV_per_atom": 86, "magnetic_order": "none"}, "notes_on_the_results": {"notes": ["By Löwdin's projections in the DFT code, Au's d orbitals hold 9.60 electrons, and dxy + dx²−y² − (dxz + dyz)/2 − dz² is +0.11, with z along the axis of Vzz. These counts move charge from anions to cations, so they compare only between sites with like neighbours, and to about 0.03 electron. A positive imbalance makes Vzz more positive, but uneven p orbitals, which aren't counted, often outweigh it.", "The gradient at Au is less sure than the known error says. Those of linear gold(I) were 11 to 38% too small, and those of square-planar gold(III) up to 1.9 mm/s off, most of all where the measured one is near zero.", "At Ga, Te1 and Te2, a coarser mesh of k-points may change the gradient by up to a quarter, or by 0.04 × 10²¹ V/m² where it is small."]}, "run_times": {"this_property": ["r²SCAN+rVV10 single point with electric field gradients (6 atoms, 2,400 k-points): 65 s on 16 vCPUs (Intel Xeon).", "r²SCAN+rVV10 single point with electric field gradients on a coarser k-mesh as a check (6 atoms, 1,323 k-points): 1.7 min on 4 vCPUs (Intel Xeon).", "r²SCAN+rVV10 single point (6 atoms, 540 k-points): 34 s on 16 vCPUs (Intel Xeon).", "Together these used 33 vCPU-minutes."]}}